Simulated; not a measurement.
{"formula": "Zn5Te4Se", "space_group": "P3m1", "property": "surface energy and band edges", "of": {"face": "(1 1 -2 0)", "termination": "Zn5Te4Se, with Zn5Te4Se at 2.11 Å beneath it as cut"}, "method": {"name": "r²SCAN+rVV10 on a slab, with HSE06 for the band edges that are marked so", "program": "dft", "known_error": "In our tests on ten faces, ionisation energies were on average 0.4 eV off in HSE06 and 0.8 in r²SCAN, and up to 1.1 and 1.7 too low (MgO), and seven faces' affinities 0.3 and 0.4 eV off on average, and up to 0.9 and 1.2; the surface energy is untested."}, "notes": ["The cut breaks 6.3 Zn–Te (2.61 to 2.62 Å) and 1.6 Zn–Se (2.54 Å) bonds per nm², for the two new faces together.", "The slab is bare and stoichiometric. A learned potential (PET-OMat) chose its cut and starting positions, from which r²SCAN+rVV10 relaxed it, with its middle held. A reconstruction may have been missed.", "The remaining notes are on the crystal's structure and ground state.", "Without spin–orbit coupling, a narrow gap in r²SCAN+rVV10 of a compound of Sb, Te, Hg or Tl can be too wide as well as too narrow.", "With spin–orbit coupling a gap in r²SCAN+rVV10 is usually too narrow, so it needn't be nearer the real one than the gap without."], "caution": "The crystal's structure or ground state is in some doubt; see the notes after the results.", "structure": {"cell": {"a": 4.231, "c": 34.802}, "sites": [["Zn", "1a", 0, 0, 0], ["Zn", "1a", 0, 0, 0.193], ["Zn", "1a", 0, 0, 0.3863], ["Zn", "1a", 0, 0, 0.5911], ["Zn", "1a", 0, 0, 0.7955], ["Zn", "1b", "1/3", "2/3", 0.1024], ["Zn", "1b", "1/3", "2/3", 0.2957], ["Zn", "1b", "1/3", "2/3", 0.4888], ["Zn", "1b", "1/3", "2/3", 0.6933], ["Zn", "1b", "1/3", "2/3", 0.8978], ["Te", "1a", 0, 0, 0.0756], ["Te", "1a", 0, 0, 0.2689], ["Te", "1a", 0, 0, 0.4622], ["Te", "1a", 0, 0, 0.6666], ["Te", "1a", 0, 0, 0.8711], ["Te", "1b", "1/3", "2/3", 0.5644], ["Te", "1b", "1/3", "2/3", 0.7689], ["Te", "1b", "1/3", "2/3", 0.9733], ["Se", "1b", "1/3", "2/3", 0.1728], ["Se", "1b", "1/3", "2/3", 0.3661]], "relaxed_in": "r²SCAN+rVV10", "starting_structure": "a calculated one from the Alexandria database", "slab": {"atoms": 160, "thickness_A": 16.9, "surface_cell": {"a": 7.33, "b": 34.8, "gamma": 90.0}}}, "values": {"surface_energy_J_per_m2": 0.37, "ionisation_energy_eV": 5.21, "electron_affinity_eV": 4.19, "ionisation_energy_hse06_eV": 5.47, "electron_affinity_hse06_eV": 3.96, "gap_at_face_eV": 1.03, "tensile_surface_stress_averaged_over_directions_N_per_m": 0.3, "outer_atoms_move_out_from_slab_middle_A": {"Zn": {"least": -0.83, "greatest": -0.41}, "Te": {"least": 0.19, "greatest": 0.32}, "Se": -0.29}}, "ground_state": {"method": "r²SCAN+rVV10", "program": "dft", "energy_above_hull_meV_per_atom": 23, "magnetic_order": "none"}, "notes_on_the_results": {"notes": ["The values leave out spin–orbit coupling, which takes the crystal's gap from 1.03 to 0.75 eV, and can move both band edges.", "The remaining notes are on the crystal's structure and ground state.", "The ground state's band edges weren't searched for again with spin–orbit coupling, so its gap with that may be too wide."]}, "run_times": {"this_property": ["The learned potential PET-OMat, first guess at the structure, which DFT may not use (20 atoms): 7 s on 4 vCPUs (Intel Xeon).", "The learned potential PET-OMat, screening and relaxations of candidate slabs, 4 runs (at most 128 atoms): from 45 s (1 face) to 6.3 min (15 faces) on 16 vCPUs (AMD EPYC), summing to 13 min.", "r²SCAN+rVV10 relaxation in a fixed cell, 6 runs (cell with vacuum): from 66 s (60 atoms, 4 k-points, 4 steps) to 4.2 min (60 atoms, 18 k-points, 4 steps) on 16 vCPUs (AMD EPYC), summing to 15 min.", "r²SCAN+rVV10 single point, 14 runs: from 46 s (60 atoms, 3 k-points, cell with vacuum) to 9.4 min (100 atoms, 26 k-points, cell with vacuum) on 16 vCPUs (AMD EPYC), summing to 41 min.", "r²SCAN+rVV10 single point, 4 runs (20 atoms): from 30 s (36 k-points) to 52 s (35 k-points) on 4 vCPUs (AMD EPYC), summing to 2.8 min.", "r²SCAN+rVV10 single point with band energies, 2 runs (cell with vacuum): 6.5 min (100 atoms, 5 k-points, bands at 15 k-points) and 15 min (160 atoms, 3 k-points, bands at 11 k-points) on 16 vCPUs (AMD EPYC).", "r²SCAN+rVV10 single point with band energies, 2 runs (20 atoms, bands at 1 k-point): 14 s (25 k-points) and 21 s (49 k-points) on 4 vCPUs (AMD EPYC).", "HSE06 single point, 3 runs: from 83 s (20 atoms, 49 k-points) to 6.7 min (100 atoms, 2 k-points, cell with vacuum) on 16 vCPUs (AMD EPYC), summing to 11 min.", "Together these used 27 vCPU-hours.", "These runs were for 4 cuts of its faces together."]}}